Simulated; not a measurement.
{"formula": "TaCrMn", "space_group": "Imma", "property": "plasma frequency and Fermi velocity", "method": {"name": "r²SCAN", "program": "The DFT code and BoltzTraP2 26.3.1", "known_error": "In our tests on 28 metals, its plasma frequencies missed the measured ones by 13% in the median and were mostly too high, most of all in the magnets Fe and FeSn, at 1.7 and 2.6 times the measured."}, "notes": ["BoltzTraP2 interpolated the bands from 960 irreducible k-points. The sums over the Fermi surface are at 300 K, without spin–orbit coupling, averaged over magnetic domains. The plasma frequency is Drude's, unscreened. All electrons are taken to have one mean free path λ, which isn't calculated. Correlations that make electrons heavier are left out.", "These are the figures of the magnetic order that is given, and can change much with that order.", "The remaining notes are on the crystal's structure and ground state.", "r²SCAN puts the magnetic metals Cr, Fe and Co too low in energy beside many of their compounds, so one that has been made can seem unstable, most of all where that element is among its competing phases.", "r²SCAN can give a metal moments that are too large, or that the real one lacks, and can choose the wrong order."], "caution": "The crystal's structure or ground state is in some doubt; see the notes after the results.", "values": {"plasma_frequency_eV": 2.71, "rms_fermi_velocity_1e5_m_per_s": 1.97, "resistivity_times_mean_free_path_1e-16_ohm_m2": 14.4, "lowest_plasma_frequency_eV": 2.61, "highest_plasma_frequency_eV": 2.9, "resistivity_times_mean_free_path_along_best_axis_1e-16_ohm_m2": 12.4, "resistivity_times_mean_free_path_along_worst_axis_1e-16_ohm_m2": 15.9}, "structure": {"cell": {"a": 4.811, "b": 4.978, "c": 6.856}, "sites": [["Ta", "4e", 0, 0.25, 0.6246], ["Cr", "4c", 0.25, 0.25, 0.25], ["Mn", "4a", 0, 0, 0]], "relaxed_in": "r²SCAN", "starting_structure": "a calculated one from the Alexandria database"}, "ground_state": {"method": "r²SCAN", "program": "dft", "energy_above_hull_meV_per_atom": 90, "magnetic_order": "antiferromagnetic"}, "notes_on_the_results": {"notes": ["The plasma frequency is 2.90 eV along a, 2.62 along c and 2.61 along b, with a root mean square of 2.71. On their own k-mesh, these sums have 0.99 states per eV and atom at the Fermi level.", "The resistivity times λ is 12.4 × 10⁻¹⁶ Ω m² along a, 15.3 along c and 15.9 along b, with a harmonic mean of 14.4.", "The remaining notes are on the crystal's structure and ground state.", "In its magnetic order, a distortion strains the crystal by up to 0.2%, which is averaged out in the structure that is given."]}, "run_times": {"this_property": ["r²SCAN single point with band energies, 6 runs (12 atoms, 576 k-points, spin-polarised): from 37 s (bands at 141 k-points) to 66 s (bands at 480 k-points) on 16 vCPUs (AMD EPYC), summing to 5.5 min.", "BoltzTraP2, band interpolation and Boltzmann transport, 3 runs (12 atoms, 18 bands): from 5 s (141 irreducible k-points) to 11 s (960 irreducible k-points) on 4 vCPUs (AMD EPYC), summing to 23 s.", "Together these used 89 vCPU-minutes."]}}